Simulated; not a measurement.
{"formula": "TlCdMnCl5", "space_group": "C2/c", "property": "magnetic ground state among collinear orders", "method": {"name": "r²SCAN+U+rVV10 (U = 1.7 eV on Mn)", "program": "dft", "known_error": "On oxides and halides with a U in our tests, it told rightly whether a magnet has a net moment or is an antiferromagnet in 158 of 184, missed measured ordered moments by 0.3 μB on average, and gave an order to 10 of 11 that really have none. Its competing phases and elements may have used any of our builds. Put on one zero, their energies agreed within 0.13 meV per atom in nine of ten, but about one magnetic run in fifty ended in another state."}, "notes": ["The moments are spins alone, and a site's is that within a sphere whose radius is about 0.4 of its atom's shortest bond.", "The values with spin–orbit coupling rest on a further run, with no atom moved and the spins started along c. All the others leave it out.", "In our tests on five chlorides and bromides, the gap in r²SCAN with a U was up to 1.5 eV too narrow."], "caution": "Some of these results are doubtful; see the notes after them.", "values": {"magnetic_order": "antiferromagnetic", "kind_of_order_is_decided_in_this_method": true, "net_moment_μB_per_formula_unit": 0.0, "site_moments_μB": {"Mn": [4.33, -4.33]}, "with_spin_orbit": {"sizes_of_spin_moments_μB": {"Mn": 4.33}}, "without_it_on_the_same_k_points": {"sizes_of_spin_moments_μB": {"Mn": 4.33}}, "list_of_orders": [{"order": "the ground state's order (spins opposed in all of the Mn–Mn pairs at 5.33 Å and none at 6.31 Å)", "energy_meV_per_magnetic_atom": -0.8}, {"order": "spins opposed in half of the Mn–Mn pairs at 5.33 Å and half at 6.31 Å", "energy_meV_per_magnetic_atom": -0.7}, {"order": "spins opposed in all of the Mn–Mn pairs at 5.33 Å and half at 6.31 Å", "energy_meV_per_magnetic_atom": -0.6}, {"order": "spins opposed in none of the Mn–Mn pairs at 5.33 Å and all at 6.31 Å", "energy_meV_per_magnetic_atom": -0.6}, {"order": "parallel spins", "energy_meV_per_magnetic_atom": 0}]}, "structure": {"cell": {"a": 8.628, "b": 11.829, "c": 9.249, "beta": 110.88}, "sites": [["Tl", "4e", 0, 0.3471, 0.25], ["Cd", "4a", 0, 0, 0], ["Mn", "4e", 0, 0.6816, 0.25], ["Cl", "4e", 0, 0.0841, 0.25], ["Cl", "8f", 0.1198, 0.2035, 0.6088], ["Cl", "8f", 0.1866, 0.4295, 0.9525]], "relaxed_in": "r²SCAN+U+rVV10 (U = 1.7 eV on Mn)", "starting_structure": "a calculated one from the Alexandria database"}, "ground_state": {"method": "r²SCAN+U+rVV10", "program": "dft", "energy_above_hull_meV_per_atom": 61}, "notes_on_the_results": {"notes": ["By their coarse meshes of k-points, the list's energies can be several meV off.", "The lowest orders that were compared lie within 1 meV per magnetic atom of each other, so in this method the crystal would order only below about 10 K, if at all, unless other pairs of spins couple more strongly.", "Spins are opposed in all of the Mn–Mn pairs at 5.33 Å and in none at 6.31 Å. The spins form alternating (100) layers, 4.0 Å apart.", "This is the lowest state found from ten collinear starts. The list's distances and energies, per Mn, are from rougher runs with fewer k-points, on the structure relaxed from parallel spins. With the full k-points, and relaxed only where that promised a gain, this state lies 0.8 meV per Mn below parallel spins. Relaxing this order promised next to no gain, so its structure is the one to which the parallel start relaxed. The list leaves out further states, from −0.5 up."]}}